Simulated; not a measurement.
{"formula": "SrBi", "space_group": "P6_3/mmc", "property": "electric field gradients and quadrupole couplings", "method": {"name": "r²SCAN+rVV10", "program": "dft", "known_error": "In our tests on 74 crystals, 83 quadrupole couplings of various elements lay typically 10% from the measured ones, and within 25% four times in five, though small ones can be far off."}, "notes": ["The gradients are for atoms at rest. Vzz is the tensor's principal value of largest size. A coupling is the size of eQVzz/h, for the isotope's tabulated quadrupole moment Q (Stone, IAEA, INDC(NDS)-0833, 2021, and for Bi arXiv:2503.19488). The gradients are calculated with harder PAW data than usual, which can change the gradients at elements other than Bi by about a tenth.", "Spin–orbit coupling is left out, which can move the gradients at and beside Bi. In our tests it moved some heavy elements' by next to nothing, and Bi's in Bi₂Se₃ by over half."], "caution": "Some of these results are doubtful; see the notes after them.", "values": {"sites": {"Sr": {"Vzz_1e21_V_per_m2": -0.93, "asymmetry": 0.0, "isotope": "87Sr", "quadrupole_coupling_size_MHz": 6.85, "highest_NQR_line_MHz": 1.14}, "Bi": {"Vzz_1e21_V_per_m2": 107, "asymmetry": 0.0, "Vzz_axis": "along c (towards a neighbouring Bi)", "isotope": "209Bi", "quadrupole_coupling_size_MHz": 1096, "highest_NQR_line_MHz": 183}}}, "structure": {"cell": {"a": 5.17, "c": 6.754}, "sites": [["Sr", "2c", "1/3", "2/3", 0.25], ["Bi", "2a", 0, 0, 0]], "relaxed_in": "r²SCAN+rVV10", "starting_structure": "a calculated one from the Alexandria database"}, "ground_state": {"method": "r²SCAN+rVV10", "program": "dft", "energy_above_hull_meV_per_atom": 6, "magnetic_order": "none"}, "notes_on_the_results": {"notes": ["By Löwdin's projections, Bi's p orbital along the axis of Vzz holds 0.94 electrons, and the two across it 1.41 each on average. These counts move charge from anions to cations, so they compare only between sites with like neighbours, and to about 0.03 electron. In our tests such counts followed large changes of a gradient, but not always those of about 10%.", "At Sr, a coarser mesh of k-points may change the gradient by up to a quarter, or by 0.04 × 10²¹ V/m² where it is small.", "The remaining notes are on the crystal's structure and ground state.", "Spin–orbit coupling takes the ground state's density of states at the Fermi level from 0.28 to 0.43 per eV per atom."]}, "run_times": {"this_property": ["r²SCAN+rVV10 single point with electric field gradients, 2 runs (4 atoms, 800 eV cutoff): 16 s (3,072 k-points) and 31 s (8,228 k-points) on 16 vCPUs (AMD EPYC).", "r²SCAN+rVV10 single point (4 atoms, 1,690 k-points): 14 s on 4 vCPUs (AMD EPYC).", "Together these used 13 vCPU-minutes."]}}